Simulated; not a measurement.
{"formula": "SrSc2Se4", "space_group": "Cmcm", "property": "electric field gradients and quadrupole couplings", "method": {"name": "r²SCAN+rVV10", "program": "dft", "known_error": "In our tests on 74 crystals, 83 quadrupole couplings of various elements lay typically 10% from the measured ones, and within 25% four times in five, though small ones can be far off."}, "notes": ["The gradients are for atoms at rest. Vzz is the tensor's principal value of largest size. A coupling is the size of eQVzz/h, for the isotope's tabulated quadrupole moment Q (Stone, IAEA, INDC(NDS)-0833, 2021). A site's number counts its element's sites in the structure's order."], "caution": "Some of these results are doubtful; see the notes after them.", "structure": {"cell": {"a": 3.958, "b": 12.882, "c": 13.45}, "sites": [["Sr", "4c", 0, 0.1108, 0.25], ["Sc", "8f", 0, 0.3652, 0.067], ["Se", "4a", 0, 0, 0], ["Se", "4c", 0, 0.4346, 0.25], ["Se", "8f", 0, 0.2689, 0.6115]], "relaxed_in": "r²SCAN+rVV10", "starting_structure": "a calculated one from the Alexandria database"}, "values": {"sites": {"Sr": {"Vzz_1e21_V_per_m2": 4.83, "asymmetry": 0.13, "isotope": "87Sr", "quadrupole_coupling_size_MHz": 35.6, "highest_NQR_line_MHz": 5.93}, "Sc": {"Vzz_1e21_V_per_m2": -2.52, "asymmetry": 0.28, "Vzz_axis": "towards a neighbouring Se", "isotope": "45Sc", "quadrupole_coupling_size_MHz": 13.4, "highest_NQR_line_MHz": 2.85}, "Se1": {"Vzz_1e21_V_per_m2": -6.35, "asymmetry": 0.81}, "Se2": {"Vzz_1e21_V_per_m2": -5.67, "asymmetry": 0.2}, "Se3": {"Vzz_1e21_V_per_m2": -3.88, "asymmetry": 0.29}}}, "ground_state": {"method": "r²SCAN+rVV10", "program": "dft", "energy_above_hull_meV_per_atom": 29, "magnetic_order": "none"}, "notes_on_the_results": {"notes": ["Where the asymmetry is near 1, Vzz's sign and axis say little.", "The remaining notes are on the crystal's structure and ground state.", "The crystal lies 29 meV per atom above another structure of this formula, one built by analogy with a form of SrLu₂Se₄, in space group Pnma.", "At its size, the gap in r²SCAN+rVV10 is typically 20 to 40% too narrow, by our tests, and can be under half the real one."]}, "run_times": {"this_property": ["r²SCAN+rVV10 single point with electric field gradients (14 atoms, 180 k-points): 14 s on 16 vCPUs (AMD EPYC)."]}}